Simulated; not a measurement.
{"formula": "BaRh2Si2", "space_group": "Fddd", "property": "orbital make-up of the electronic states", "method": {"name": "r²SCAN, with Löwdin's projections of the states", "program": "our DFT code", "known_error": "In our tests on 61 crystals, our DFT code and VASP agreed within 0.05 eV on a centre and 1 point on a share nine times in ten, but another choice of orbitals often changes a share by 10 to 60% of itself, and typically moves a centre by 0.1 eV, or by 0.3 for an early metal's d and 0.7 for a metal's p."}, "notes": ["Our DFT code projects the states on free atoms' orbitals, made orthogonal by Löwdin's method, and our own script averages over energy, so counts and shares are approximate.", "A shell's centre is the mean energy of the middle 80% of its filled states, over all its element's atoms, and its marks are the means around their 10% and 90% points. Its count includes its share of the bonds, so a formally empty shell has one too.", "Energies are from the Fermi level, and states are counted down to −12 eV, or −17 for Ba 5p and Si 3p. A shell may have gaps between its marks, so its centre is a mean and needn't be a level. Weight in a distant band can pull a mark far out, and the centre too.", "Densities of states are of both spins, and are converged to about 5%, except beside narrow peaks and in dips. Those at the Fermi level are averaged over about 0.1 eV, so beside a steep edge they take in its tail.", "The rest of the states lies in shells that aren't named, such as most elements' outer s, or in no orbital, as between the atoms. Most metals' empty p shells aren't projected on, so their neighbours' counts and shares take in part of that weight.", "The empty d shell of Ba is projected on for the shares, and not for the counts.", "The d shell of Ba is wide enough to take in part of the neighbours' states, so its weight at the Fermi level can be too high.", "These states are calculated without spin–orbit coupling, which would split Ba 5p."], "caution": "The crystal's structure or ground state is in some doubt; see the notes after the results.", "values": {"filled_shells": {"Ba 5p": {"electrons_per_atom": 6.0, "centre_eV": -13.64, "lower_mark_eV": -13.9, "upper_mark_eV": -12.7}, "Rh 4d": {"electrons_per_atom": 8.5, "centre_eV": -3.33, "lower_mark_eV": -5.3, "upper_mark_eV": -1.7}, "Si 3p": {"electrons_per_atom": 2.9, "centre_eV": -3.53, "lower_mark_eV": -5.7, "upper_mark_eV": -0.9}}, "states_at_the_fermi_level_per_eV_per_atom": 0.55, "mean_states_per_eV_per_atom_in_ranges_from_the_fermi_level": {"−1.5 to 0 eV": 0.37, "−0.3 to 0 eV": 0.44, "0 to 0.3 eV": 0.61, "0 to 1.5 eV": 0.56}, "shares_at_the_fermi_level_percent": {"Rh 4d": 40, "Si 3p": 28, "Ba 5d": 19, "the rest": 13}, "states_at_the_fermi_level_per_eV_per_atom_of_its_element": {"Ba 5d": 0.52, "Rh 4d": 0.55, "Si 3p": 0.38}}, "structure": {"origin_choice": 2, "cell": {"a": 6.633, "b": 10.661, "c": 11.68}, "sites": [["Ba", "8a", 0.125, 0.125, 0.125], ["Rh", "16g", 0.125, 0.125, 0.4989], ["Si", "16f", 0.125, 0.4507, 0.125]], "relaxed_in": "r²SCAN", "starting_structure": "a calculated one from the Alexandria database"}, "ground_state": {"method": "r²SCAN", "program": "our DFT code", "energy_above_hull_meV_per_atom": 57, "magnetic_order": "none"}, "notes_on_the_results": {"notes": ["Within 1.5 eV of the Fermi level the density of states, per eV and atom and averaged over about 0.1 eV, is highest (0.66) at +0.70 eV. Within 1.5 eV of the Fermi level it is lowest (0.28) at −1.00 eV.", "The remaining notes are on the crystal's structure and ground state.", "The crystal lies 57 meV per atom above another structure of this formula, one from the Materials Project in space group P2_1/c."]}, "run_times": {"this_property": ["Our DFT code, r²SCAN single point with density of states, 2 runs (10 atoms, 7×7×7 k-mesh, 13×13×13 k-mesh for the density of states): 40 to 42 s each on 16 vCPUs (Intel Xeon).", "Of these, the runs added for the analysis of the shells (methods run: r²SCAN) used 11 vCPU-minutes.", "Of these, the runs added for the analysis of the Fermi level (methods run: r²SCAN) used 11 vCPU-minutes.", "A calculation may also rest on runs that weren't added for it."]}}